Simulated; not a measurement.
{"material": "CoAl(110) on LiCl(110) (rock salt structure)", "family": "metal films on oxides and halides", "design": {"metal": "CoAl(110)", "substrate": "LiCl(110)"}, "interface": "CoAl(110) on LiCl(110) (rock salt structure)", "metal_structure": "caesium chloride", "model": "A clean film on a clean face, at 0 K. It is strained to a common cell with at least six of its atoms to a layer, and never to a smaller one or a multiple of that, even where the two lattices match, so it usually meets the face at many different sites. The work of adhesion is the work to part them, or twice the metal's surface energy if that is less. The contact angle follows from it by the Young–Dupré equation.", "method": "r²SCAN+rVV10 with PAW at 450 eV, in the DFT code. The learned potential PET-MAD searched for the face's reconstruction and the film's placing, and DFT relaxed the lowest that it found, with the ceramic's lower half held and the film's outer layers rigid. There is no dipole correction. Each material's crystal and surface energy, and an insulator's band edges, were calculated once beforehand, and aren't among this design's timed runs.", "check_against_measurements": {"summary": "The work of adhesion was compared with published wetting, mostly read at second hand (Harding 1970, Ogino 1973, Li 1992, Gladkikh 2015, and others). Nearly all is of liquid drops, whose works were divided by 0.78, the median ratio of the liquids' measured tensions to the calculated surface energies. On 46 pairs, changes were 0.73 J/m² off, against 0.84 for predicting none, but changes of substrate alone were no better than predicting none, and Fe, Co and Ni on silica came out about 1 J/m² too low. So the least change is supported only for a change of metal. A single contact angle, fitted to all pairs, does better, at 0.60. Pairs that reacted in the laboratory were left out, though some are allowed here, such as Ti on MgO. The angle was not scored, and the height and the barrier are unchecked. Three pairs that were found later, on Y₂O₃ and BaTiO₃, were missed by 0.4 to 0.6 J/m², and leave those figures nearly as they are. Only 16 of the listed crystals were compared, so the rest are unchecked, as are films of Sb, Bi and compounds.", "properties": {"work of adhesion": {"bar": "missed, with an error in a change of 0.73 J/m² where at most 0.45 was allowed, and 73% of signs right where 80% were needed", "least_change_taken_as_resolved": "0.8 J/m²"}}, "failed": {"a work of adhesion's change between two substrates": "an error in a change of 0.68 J/m², against a bar of 0.45 and 0.60 for predicting no change"}}, "known_limit": "The work to part is the strained film's, while the metal's surface energy is the unstrained one. The contact angle, the cap on the work of adhesion and any interface energy therefore mix the two, and may be biased where the strain changes the film's area by over 5%, as it does in this cell. The size of that bias wasn't calculated.", "warnings": ["The film is perfectly ordered, and none of its elements is let gather at a face. Its contact angle is only formal."], "work_of_adhesion_J_per_m2": 0.52, "work_to_part_J_per_m2": 0.52, "work_to_part_before_sides_relax_J_per_m2": 0.69, "work_to_part_by_PET_MAD_J_per_m2": 0.29, "given_back_as_sides_relax_J_per_m2": {"film": 0.11, "ceramic": 0.07}, "contact_angle_degrees": 144, "metal_surface_energy_J_per_m2": 2.67, "ceramic_surface_energy_mean_of_both_faces_J_per_m2": 0.5, "first_layer_above_highest_ceramic_atom_angstrom": 2.45, "first_layer_to_nearest_ceramic_atom": {"Al–Cl": {"least_angstrom": 3.09, "mean_angstrom": 3.1, "film_atoms": 3, "film_atoms_near_the_least": 3, "near_means_within_angstrom": 0.35}, "Al–Li": {"least_angstrom": 2.8, "mean_angstrom": 3.18, "film_atoms": 3, "film_atoms_near_the_least": 2, "near_means_within_angstrom": 0.35}, "Co–Cl": {"least_angstrom": 2.55, "mean_angstrom": 3.03, "film_atoms": 3, "film_atoms_near_the_least": 2, "near_means_within_angstrom": 0.35}, "Co–Li": {"least_angstrom": 3.0, "mean_angstrom": 3.05, "film_atoms": 3, "film_atoms_near_the_least": 3, "near_means_within_angstrom": 0.35}}, "in_the_top_angstrom_of_a_cell_of_the_bare_face": "1 Cl and 1 Li", "area_angstrom2": 36.5, "film_principal_strains": [0.0408, 0.0408], "angle_as_laid_between_film_shortest_in_plane_bond_and_face_shortest_repeat_degrees": 19.5, "k_mesh": [5, 4, 1], "electron_barrier_with_HSE06_edges_eV": 3.6, "ceramic_HSE06_gap_on_its_mesh_eV": 7.91, "barrier_range_over_the_middle_atoms_eV": 0.3, "barrier_definition": "The bulk's HSE06 conduction edge, lined up on the electrostatic potential at the slab's middle atoms, less the slab's r²SCAN+rVV10 Fermi level. The range is the span of those atoms' line-ups. That span is between single sites of a thin, relaxed slab, and isn't the mean's error. In 173 test designs the innermost atoms alone moved the mean by at most about 0.25 eV.", "bulk_HSE06_and_r2SCAN_edges_seconds_on_16_CPUs": 10, "crystals": ["LiCl is indexed in Fm-3m, with a = 5.080 Å, as DFT relaxed it. It started from the Crystallography Open Database's entry 1010326, which PET-MAD relaxed first.", "CoAl is indexed in Pm-3m, with a = 2.818 Å, as DFT relaxed it. It started from the Materials Project's entry mp-284, which PET-MAD relaxed first."], "structure_relaxed_by_PET_MAD": {"cell_angstrom": [[0.0, 5.08, 0.0], [-7.184, 0.0, 0.0], [0.0, 0.0, 26.539]], "elements": ["Cl", "Cl", "Li", "Li", "Cl", "Cl", "Li", "Li", "Cl", "Cl", "Li", "Li", "Cl", "Cl", "Li", "Li", "Cl", "Cl", "Li", "Li", "Al", "Al", "Al", "Co", "Co", "Co", "Al", "Al", "Al", "Co", "Co", "Co", "Al", "Al", "Al", "Co", "Co", "Co", "Al", "Al", "Al", "Co", "Co", "Co"], "positions_angstrom": [[-3.6, 2.537, 5.5], [-0.008, 2.537, 5.5], [-3.597, 5.066, 5.786], [-0.005, 5.066, 5.786], [-1.802, 5.078, 7.337], [-5.394, 5.078, 7.337], [-1.813, 2.533, 7.188], [-5.405, 2.533, 7.188], [-3.592, 2.54, 9.146], [0.0, 2.54, 9.146], [-3.592, 0.0, 9.146], [0.0, 0.0, 9.146], [-1.786, 0.006, 10.973], [-5.376, 0.005, 10.974], [-1.794, 2.545, 10.903], [-5.395, 2.546, 10.866], [-3.466, 2.465, 12.776], [-0.083, 2.634, 12.761], [-3.643, 5.205, 12.62], [0.076, 4.974, 12.623], [-2.974, 4.267, 15.167], [-7.74, 5.94, 15.164], [-5.358, 2.566, 15.183], [-5.357, 5.102, 15.236], [-2.974, 6.758, 15.09], [-7.74, 3.446, 15.088], [-4.155, 5.964, 17.085], [-1.767, 2.565, 17.044], [-6.565, 4.247, 17.084], [-4.15, 3.408, 17.126], [-1.768, 5.106, 17.098], [-6.568, 6.803, 17.126], [-2.964, 4.258, 19.047], [-7.754, 5.951, 19.047], [-5.359, 2.565, 19.047], [-5.359, 5.105, 19.047], [-2.964, 6.798, 19.047], [-7.754, 3.412, 19.047], [-4.162, 5.951, 21.039], [-1.767, 2.565, 21.039], [-6.556, 4.258, 21.039], [-4.162, 3.412, 21.039], [-1.767, 5.105, 21.039], [-6.556, 6.798, 21.039]]}, "structure_relaxed_by_DFT": {"cell_angstrom": [[0.0, 5.08, 0.0], [-7.184, 0.0, 0.0], [0.0, 0.0, 26.539]], "elements": ["Cl", "Cl", "Li", "Li", "Cl", "Cl", "Li", "Li", "Cl", "Cl", "Li", "Li", "Cl", "Cl", "Li", "Li", "Cl", "Cl", "Li", "Li", "Al", "Al", "Al", "Co", "Co", "Co", "Al", "Al", "Al", "Co", "Co", "Co", "Al", "Al", "Al", "Co", "Co", "Co", "Al", "Al", "Al", "Co", "Co", "Co"], "positions_angstrom": [[-3.6, 2.537, 5.5], [-0.008, 2.537, 5.5], [-3.597, 5.066, 5.786], [-0.005, 5.066, 5.786], [-1.802, 5.078, 7.337], [-5.394, 5.078, 7.337], [-1.813, 2.533, 7.188], [-5.405, 2.533, 7.188], [-3.592, 2.54, 9.146], [0.0, 2.54, 9.146], [-3.592, 0.0, 9.146], [0.0, 0.0, 9.146], [-1.795, 0.003, 10.917], [-5.386, 0.003, 10.928], [-1.79, 2.543, 10.932], [-5.382, 2.543, 10.996], [-3.478, 2.456, 12.698], [-0.1, 2.635, 12.693], [-3.663, 5.18, 12.606], [0.072, 4.991, 12.603], [-2.991, 4.279, 15.171], [-7.73, 5.925, 15.17], [-5.361, 2.566, 15.169], [-5.361, 5.102, 15.229], [-2.97, 6.77, 15.079], [-7.756, 3.432, 15.079], [-4.157, 5.964, 17.075], [-1.77, 2.563, 17.035], [-6.566, 4.242, 17.075], [-4.154, 3.406, 17.115], [-1.769, 5.103, 17.097], [-6.569, 6.801, 17.114], [-2.966, 4.257, 19.032], [-7.755, 5.95, 19.032], [-5.361, 2.564, 19.032], [-5.361, 5.104, 19.032], [-2.966, 6.797, 19.032], [-7.756, 3.41, 19.032], [-4.164, 5.95, 21.024], [-1.769, 2.564, 21.024], [-6.558, 4.257, 21.024], [-4.164, 3.41, 21.024], [-1.769, 5.104, 21.024], [-6.558, 6.797, 21.024]]}, "run_times": ["search of a film's placings with PET-MAD (44 atoms): 50 s on 16 vCPUs (AMD EPYC).", "r²SCAN+rVV10 relaxation of a slab, 5 runs (20 to 44 atoms): 19 to 54 s each on 16 vCPUs (AMD EPYC, Intel Xeon).", "r²SCAN+rVV10 levels of a slab (44 atoms): 17 s on 16 vCPUs (AMD EPYC)."]}